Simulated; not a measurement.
{"formula": "LaAuSn", "space_group": "P6_3mc", "property": "band gap", "method": {"name": "HSE06, without phonons or spin–orbit coupling, but for the values that name the coupling", "program": "dft", "known_error": "In our tests HSE06 closed several narrow gaps, of up to 0.3 eV, and an optical one of 0.75 eV. A zero can also be false where the real crystal has a lower symmetry."}, "caution": "The crystal's structure or ground state is in some doubt; see the notes after the results.", "values": {"band_gap_eV": 0.0, "band_gap_with_spin_orbit_eV": 0.0}, "structure": {"cell": {"a": 4.759, "c": 8.074}, "sites": [["La", "2a", 0, 0, 0], ["Au", "2b", "1/3", "2/3", 0.2035], ["Sn", "2b", "1/3", "2/3", 0.7753]], "relaxed_in": "r²SCAN", "starting_structure": "a calculated one from the Materials Project"}, "ground_state": {"method": "r²SCAN", "program": "dft", "energy_above_hull_meV_per_atom": 0, "band_gap_eV": 0.0, "band_gap_with_spin_orbit_eV": 0.0, "magnetic_order": "none"}, "notes_on_the_results": {"notes": ["The valence and conduction bands overlap, by at least 0.44 eV.", "When HSE06 is made self-consistent with spin–orbit coupling, any gap is still under 0.05 eV.", "The remaining notes are on the crystal's structure and ground state.", "The ground state's bands, in r²SCAN, touch or overlap only slightly, and that functional can close a real gap.", "Spin–orbit coupling takes the ground state's density of states at the Fermi level from 0.11 to 0.08 per eV per atom."]}, "run_times": {"this_property": ["HSE06 single point with band energies (6 atoms, 144 k-points, bands at 2 k-points): 35 s on 16 vCPUs (AMD EPYC).", "HSE06+SOC single point with band energies (6 atoms, 144 k-points, bands at 2 k-points): 10 min on 16 vCPUs (Intel Xeon).", "Together these used 2.9 vCPU-hours."]}}